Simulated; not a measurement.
{"formula": "Al", "space_group": "P6_3/mmc", "property": "Bader charges", "method": {"name": "r²SCAN, with Bader's analysis of the density", "program": "our DFT code", "known_error": "In our tests on over 100 crystals, our DFT code's and VASP's mean charges of an element differed by 0.01 e in the median, and by about 0.3 e at most, in perchlorates, where our DFT code's match a calculation with all the electrons."}, "notes": ["A Bader charge is not an oxidation state: in a salt it's usually smaller, and in an alloy it also counts how the atoms share the space.", "Our own script averages the atoms' charges, and gives any maximum of the density on a bond between two like atoms of a non-metal or metalloid to those atoms.", "Electrons between the atoms, as in an electride, count as an atom's unless the density has a maximum there."], "caution": "The crystal's structure or ground state is in some doubt; see the notes after the results.", "values": {"mean_charges_e": {"Al": 0.0}, "mean_basin_volumes_Å3": {"Al": 16.0}}, "structure": {"cell": {"a": 2.818, "c": 4.658}, "sites": [["Al", "2c", "1/3", "2/3", 0.25]], "relaxed_in": "r²SCAN", "starting_structure": "a calculated one from the Materials Cloud three-dimensional crystals database, as copied in the data set Massive Atomic Diversity"}, "ground_state": {"method": "r²SCAN", "program": "our DFT code", "energy_above_hull_meV_per_atom": 39, "magnetic_order": "none"}, "notes_on_the_results": {"notes": ["The remaining notes are on the crystal's structure and ground state.", "Another structure of this formula, a measured one (COD 9012002) in space group Fm-3m, lies 38 meV per atom below the crystal."]}, "run_times": {"this_property": ["Our DFT code, r²SCAN single point with Bader charges (2 atoms, 7,406 k-points): 2 s on 4 vCPUs (AMD EPYC)."]}}